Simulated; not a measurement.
{"series": "Ru(CH3C(O)CC(CH3)O)(acac)* → Ru(acac)* + CH3C(O)CC(CH3)O* (acac is acetylacetonate, C5H7O2), on the clean faces of conductors", "what_changes": "the face", "about": "These values are gathered from the members' own records, and the series may have further members that aren't given here. A pair of members is compared in the methods that have both. The methods disagree on it if two put it in opposite orders, each by more than any stated margin, and it's otherwise too close to tell if one is within that margin. Signs are counted likewise. A percentage is null where the mean size is within the margin. Agreement between methods doesn't show that they're right.", "quantities": [{"quantity": "the reaction's energy, in eV", "methods_and_checks": ["Plane-wave PAW DFT. rev-vdW-DF2 made the structures and vibrations, from starts that learned potentials proposed, and r²SCAN+rVV10, optB88-vdW and RPBE are single points on those structures. optB88-vdW is close kin to rev-vdW-DF2, so their agreement shows little, and RPBE has no dispersion, so it binds large fragments too weakly. A star marks what is adsorbed. Each fragment is alone in its cell on a clean face, where a film that grows is crowded and rough. Energies are electronic, with no zero-point energy unless they say so. Against 9 binding energies of H, O and small molecules on Ru, Rh and Ir, derived from measurements, the mean absolute error was 0.33 eV (29% of the mean size) in rev-vdW-DF2, 0.49 (43%) in r²SCAN+rVV10, 0.33 (29%) in optB88-vdW and 0.29 (25%) in RPBE. In rev-vdW-DF2, all of them were too strong. RPBE's error is mostly that of NH₃ and two alkanes, which it binds too weakly or not at all. In rev-vdW-DF2, 7 differences between them of over 0.2 eV (0.61 on average) were 25% off, and 100% had the right sign. So rev-vdW-DF2 missed our pass mark (0.2 eV and 25%, with differences under 50% off and 85% right in sign). Trends between faces are barely tested. No measured case had a halogen, a precursor or a large ligand, or was on Mo or a compound. In all 26 whole reactions that were checked against tabulated enthalpies (of metal halides, carbonyls and RuO₄), all four methods put the way from the gaseous precursor to the film too far uphill, by a mean 1.6 to 1.9 eV a molecule (47% to 57% of the mean size). Their spread doesn't show this error, and how it's shared among the steps is unknown."], "members": [{"member": "CsCl-type RuSi(110)", "rev-vdW-DF2": 0.12, "r²SCAN+rVV10": 0.19, "optB88-vdW": -0.08, "RPBE": -1.29}, {"member": "RuAl(100)", "rev-vdW-DF2": 0.51, "r²SCAN+rVV10": 0.7, "optB88-vdW": 0.43, "RPBE": -0.03}], "agreement": {"margin": 0.05, "all methods but RPBE": {"on_each_member's_sign": {"agree": 1, "disagree": 1}, "on_each_pair's_order": {"agree": 1, "disagree": 0}}, "all methods": {"on_each_member's_sign": {"agree": 0, "disagree": 1, "too_close_to_tell": 1}, "on_each_pair's_order": {"agree": 1, "disagree": 0}}, "r²SCAN+rVV10 against rev-vdW-DF2": {"on_each_member's_sign": {"agree": 2, "disagree": 0}, "on_each_pair's_order": {"agree": 1, "disagree": 0}, "mean_difference": 0.13, "mean_absolute_difference_as_percent_of_the_mean_size": 41.3, "mean_absolute_difference_in_changes_between_members_as_percent_of_their_mean_size": 30.8}, "optB88-vdW against rev-vdW-DF2": {"on_each_member's_sign": {"agree": 1, "disagree": 1}, "on_each_pair's_order": {"agree": 1, "disagree": 0}, "mean_difference": -0.14, "mean_absolute_difference_as_percent_of_the_mean_size": 44.4, "mean_absolute_difference_in_changes_between_members_as_percent_of_their_mean_size": 30.8}, "RPBE against rev-vdW-DF2": {"on_each_member's_sign": {"agree": 0, "disagree": 1, "too_close_to_tell": 1}, "on_each_pair's_order": {"agree": 1, "disagree": 0}, "mean_difference": -0.975, "mean_absolute_difference_as_percent_of_the_mean_size": 309.5, "mean_absolute_difference_in_changes_between_members_as_percent_of_their_mean_size": 223.1}}}, {"quantity": "the barrier, as the rise from the reactants to the highest of them, the top and the products, in eV", "methods_and_checks": ["Plane-wave PAW DFT. rev-vdW-DF2 made the structures and vibrations, from starts that learned potentials proposed, and r²SCAN+rVV10, optB88-vdW and RPBE are single points on those structures. optB88-vdW is close kin to rev-vdW-DF2, so their agreement shows little, and RPBE has no dispersion, so it binds large fragments too weakly. A star marks what is adsorbed. Each fragment is alone in its cell on a clean face, where a film that grows is crowded and rough. Energies are electronic, with no zero-point energy unless they say so. Against 15 barriers of small molecules on Ru, Rh, Ir and NiAl, derived from measurements (three are those of functionals that match molecular beams, one of them RPBE), the mean absolute error was 0.41 eV (46% of the mean size) in rev-vdW-DF2, 0.50 (55%) in r²SCAN+rVV10, 0.35 (39%) in optB88-vdW and 0.16 (18%) in RPBE. On average rev-vdW-DF2 put the 7 from the gas 0.56 eV (77%) too low, the 5 splittings on the surface 0.29 eV (31%) too low and the 3 recombinations 0.28 eV (22%) too high. In rev-vdW-DF2, 29 differences between them of over 0.2 eV (0.87 on average) were 58% off, and 86% had the right sign. So rev-vdW-DF2 missed our pass mark (0.2 eV and 25%, with differences under 50% off and 85% right in sign). RPBE met it. Trends between faces are barely tested. No measured case had a halogen, a precursor or a large ligand, or was on Mo or a silicide. In all 26 whole reactions that were checked against tabulated enthalpies (of metal halides, carbonyls and RuO₄), all four methods put the way from the gaseous precursor to the film too far uphill, by a mean 1.6 to 1.9 eV a molecule (47% to 57% of the mean size). Their spread doesn't show this error, and how it's shared among the steps is unknown."], "members": [{"member": "CsCl-type RuSi(110)", "note": "On a rigid slab the saddle has no imaginary mode, so its lowest one is left out of the rates.", "rev-vdW-DF2": 1.06, "r²SCAN+rVV10": 1.11, "optB88-vdW": 1.02, "RPBE": 0.81}, {"member": "RuAl(100)", "rev-vdW-DF2": 1.27, "r²SCAN+rVV10": 1.37, "optB88-vdW": 1.2, "RPBE": 0.95}], "agreement": {"margin": 0.05, "all methods but RPBE": {"on_each_member's_sign": {"agree": 2, "disagree": 0}, "on_each_pair's_order": {"agree": 1, "disagree": 0}}, "all methods": {"on_each_member's_sign": {"agree": 2, "disagree": 0}, "on_each_pair's_order": {"agree": 1, "disagree": 0}}, "r²SCAN+rVV10 against rev-vdW-DF2": {"on_each_member's_sign": {"agree": 2, "disagree": 0}, "on_each_pair's_order": {"agree": 1, "disagree": 0}, "mean_difference": 0.075, "mean_absolute_difference_as_percent_of_the_mean_size": 6.4, "mean_absolute_difference_in_changes_between_members_as_percent_of_their_mean_size": 23.8}, "optB88-vdW against rev-vdW-DF2": {"on_each_member's_sign": {"agree": 2, "disagree": 0}, "on_each_pair's_order": {"agree": 1, "disagree": 0}, "mean_difference": -0.055, "mean_absolute_difference_as_percent_of_the_mean_size": 4.7, "mean_absolute_difference_in_changes_between_members_as_percent_of_their_mean_size": 14.3}, "RPBE against rev-vdW-DF2": {"on_each_member's_sign": {"agree": 2, "disagree": 0}, "on_each_pair's_order": {"agree": 1, "disagree": 0}, "mean_difference": -0.285, "mean_absolute_difference_as_percent_of_the_mean_size": 24.5, "mean_absolute_difference_in_changes_between_members_as_percent_of_their_mean_size": 33.3}}}]}